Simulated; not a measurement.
{"formula": "Ba2CdZnO2Se2", "space_group": "P3m1", "property": "band gap", "method": {"name": "HSE06, without phonons or spin–orbit coupling, but for the values that name the coupling", "program": "dft", "known_error": "In our tests on 150 semiconductors to which it gave 1 to 4 eV, HSE06 missed the measured gap by 0.3 eV on average, and was up to about 1 eV too narrow in ionic ones."}, "notes": ["The change that spin–orbit coupling makes to the gap is from HSE06 made self-consistent with it.", "In our tests on 16 gaps under 4 eV, HSE06 with the coupling was 0.2 eV narrower than measured on average, and it can be 1 eV narrower in an ionic crystal."], "values": {"band_gap_eV": 2.71, "gap_type": "direct", "valence_top_at": "Γ", "conduction_bottom_at": "Γ", "least_direct_gap_eV": 2.71, "band_gap_with_spin_orbit_eV": 2.58, "least_direct_gap_with_spin_orbit_eV": 2.58}, "structure": {"cell": {"a": 4.233, "c": 12.513}, "sites": [["Ba", "1a", 0, 0, 0], ["Ba", "1b", "1/3", "2/3", 0.4829], ["Cd", "1c", "2/3", "1/3", 0.7134], ["Zn", "1c", "2/3", "1/3", 0.212], ["O", "1c", "2/3", "1/3", 0.0616], ["O", "1c", "2/3", "1/3", 0.5436], ["Se", "1a", 0, 0, 0.28], ["Se", "1b", "1/3", "2/3", 0.7986]], "relaxed_in": "r²SCAN", "starting_structure": "a calculated one from the Open Quantum Materials Database"}, "ground_state": {"method": "r²SCAN", "program": "dft", "energy_above_hull_meV_per_atom": 24, "band_gap_eV": 2.21, "magnetic_order": "none"}, "run_times": {"this_property": ["HSE06 single point with band energies (8 atoms, 72 k-points, bands at 1 k-point): 27 s on 16 vCPUs (Intel Xeon).", "r²SCAN+SOC single point with band energies (8 atoms, 36 k-points, with a search for the band edges over many further k-points): 10 s on 16 vCPUs (Intel Xeon).", "HSE06+SOC single point (8 atoms, 72 k-points): 2.1 min on 16 vCPUs (Intel Xeon).", "Together these used 43 vCPU-minutes."]}}